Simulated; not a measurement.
{"formula": "Ga2TiF6", "space_group": "C2/m", "property": "Bader charges", "method": {"name": "r²SCAN+U+rVV10 (U = 1.4 eV on Ti), with Bader's analysis of the density", "program": "our DFT code", "known_error": "In our tests on over 100 crystals, our DFT code's and VASP's mean charges of an element differed by 0.01 e in the median, and by about 0.3 e at most, in perchlorates, where our DFT code's match a calculation with all the electrons."}, "notes": ["A Bader charge is not an oxidation state: in a salt it's usually smaller, and in an alloy it also counts how the atoms share the space.", "Our own script averages the atoms' charges, and gives any maximum of the density on a bond between two like atoms of a non-metal or metalloid to those atoms.", "The remaining notes are on the crystal's structure and ground state.", "In our tests on five chlorides and bromides, the gap in r²SCAN with a U was up to 1.5 eV too narrow. We have tested no fluoride, whose gap may be several eV too narrow."], "caution": "The crystal's structure or ground state is in some doubt; see the notes after the results.", "structure": {"cell": {"a": 8.799, "b": 6.506, "c": 4.739, "beta": 91.48}, "sites": [["Ga", "4i", 0.3177, 0, 0.6333], ["Ti", "2a", 0, 0, 0], ["F", "4i", 0.1434, 0, 0.3034], ["F", "8j", 0.1173, 0.1985, 0.8196]], "relaxed_in": "r²SCAN+U+rVV10 (U = 1.4 eV on Ti)", "starting_structure": "a calculated one from the Alexandria database"}, "values": {"mean_charges_e": {"Ga": 0.91, "Ti": 2.57, "F": -0.73}, "mean_basin_volumes_Å3": {"Ga": 22.4, "Ti": 6.5, "F": 14.1}}, "ground_state": {"method": "r²SCAN+U+rVV10", "program": "our DFT code", "energy_above_hull_meV_per_atom": 200, "magnetic_order": "none"}, "notes_on_the_results": {"notes": ["The remaining notes are on the crystal's structure and ground state.", "Started from a learned potential's guess instead, DFT relaxes the crystal into another form, with space group C2/m and 15.71 Å³ per atom, which is 23 meV per atom lower, and which the energy above the hull doesn't count."]}, "run_times": {"this_property": ["Our DFT code, r²SCAN+U+rVV10 single point with Bader charges (9 atoms, 288 k-points): 39 s on 4 vCPUs (Intel Xeon)."]}}